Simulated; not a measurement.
{"material": "amorphous Al₂Mg₂O₅ on InSb", "family": "amorphous insulators on silicon, germanium and other cubic channels", "design": {"channel": "InSb", "host": "Mg", "guest": "Al", "share": 0.5, "nitrogen": 0}, "what": "one periodic stack of amorphous Al₂Mg₂O₅ and InSb(001), with two interfaces", "formula": "Al50In48Mg50O137Sb40", "method": "A stack is periodic, with two abrupt interfaces on InSb(001), and has no native oxide, interlayer, hydrogen or fixed charge. Both of the channel's faces end in In. The insulator has just enough extra anions to take the electrons of the faces' cut bonds. The insulator was melted and quenched between the faces by the learned potential PET-MAD, with every mass set to 25 u, under restraints that keep the channel whole, its back bonds free of anions, the anions apart and the film unpolarised. Then r²SCAN relaxed it for up to about eight steps at one k-point, with the channel's inner planes held, and lined up the two sides by the potentials at their atoms. The insulator's edges are medians over 6 cells of the glass alone, which PET-MAD quenched and r²SCAN relaxed. They are from PBE0 with 1/ε∞ of exact exchange, in one snapshot of PET-MAD's zero-point and 300 K vibrations. The channel's edges are HSE06's at r²SCAN's lattice, with the valence edge raised as spin–orbit coupling raises r²SCAN's. The code is our DFT code, but for the channel's lattice and spin–orbit shift and the glass's ε∞, which are VASP's.", "check_against_measurements": {"summary": "This method failed its check, against internal photoemission from one group on 12 channels and photoemission from seven groups on silicon. Between channels, a change in the insulator's conduction edge over the channel's valence edge was 0.68 eV off (root mean square), where 0.5 was allowed and predicting no change gives 0.70. A change of insulator was 0.69 eV off for electrons, against 0.64, and 0.87 for holes, against 0.92. Without silica, both were about twice as far off as predicting no change. Against internal photoemission, the conduction edges of insulators other than silica lay 0.5 eV too low on silicon, on average, and 0.5 eV too high on germanium. Barriers for holes were 0.7 eV too high on average, and Al₂O₃'s and HfO₂'s on silicon 0.9 to 2.3 eV too high. Nine of the alloy channels weren't compared, SiGe among them. The channel's gap, which the barrier for electrons subtracts, is unchecked, as are the density, the permittivity and the bonds.", "properties": {}}, "caveats": ["The potential feels no long-range field, and it sets where the ions near the interface end up, and so the interface's dipole. Melting eight pairs again in r²SCAN moved their mean barriers by up to 0.7 eV, and the standard errors leave that out.", "A stack has a gap if r²SCAN gives it over 0.3 eV at its one k-point. The others are averaged in, and the mean is unsound if they are the majority.", "By our own rule, a cell is partly crystallised if its cations' strongest Bragg peak is over half a perfect crystal's. Glassy ones have 0.15 to 0.4 of it, and some lie between.", "The hybrid's gaps of these glasses can miss those of real films by about 2 eV either way. Silica's is 9.9 eV against a measured 8.9 (Afanas'ev and Stesmans, 2000)."], "caution": "Some of these results are doubtful; see the notes after them.", "against_photoemission": "This very pair wasn't compared. In the check's Al₂O₃ on InSb, the insulator's conduction edge over the channel's valence edge is 0.12 eV above one group's measured value, and the barrier for holes is 0.94 eV above what follows from that group's gap of the insulator. This design may miss by another amount.", "this_stack": {"electron_barrier_ev": 2.908, "hole_barrier_ev": 3.67, "r2scan_gap_at_one_k_point_ev": 1.029}, "mean_of_all_stacks": {"electron_barrier_ev": 3.139, "hole_barrier_ev": 3.437, "percent_with_a_gap": 90.0}, "partly_crystallised": false, "strongest_bragg_peak_of_the_cations": 0.188, "mean_atom_of_the_channel_faces": {"bonds_to_insulator_anions": 2.25, "bonds_to_insulator_cations": 0.625, "bonds_along_the_face": 0.0, "share_with_under_four_bonds": 0.0}, "largest_force_left_ev_angstrom": 0.072, "quench_ps": 14.4, "structure_from_learned_potential": {"lattice_angstrom": [[13.113, 0.0, 0.0], [0.0, 13.113, 0.0], [0.0, 0.0, 34.96]], "sites_fractional": [["In", 0.0176, 0.0511, 0.4655], ["In", 0.2455, 0.2228, 0.4623], ["In", 0.0263, 0.454, 0.4773], ["In", 0.2288, 0.7585, 0.4695], ["In", 0.47, 0.9603, 0.4675], ["In", 0.7738, 0.3179, 0.4607], ["In", 0.5093, 0.525, 0.4814], ["In", 0.7558, 0.6921, 0.4769], ["Sb", 0.1391, 0.3693, 0.4183], ["Sb", 0.3916, 0.1184, 0.4206], ["Sb", 0.1187, 0.8933, 0.4205], ["Sb", 0.3709, 0.628, 0.4281], ["Sb", 0.615, 0.405, 0.42], ["Sb", 0.8636, 0.1445, 0.424], ["Sb", 0.6353, 0.8556, 0.4308], ["Sb", 0.9015, 0.6116, 0.4255], ["In", 0.9997, 0.2512, 0.3743], ["In", 0.2536, 0.0027, 0.3741], ["In", 0.9982, 0.7528, 0.3766], ["In", 0.2597, 0.5083, 0.3751], ["In", 0.5113, 0.26, 0.3752], ["In", 0.7428, 0.9937, 0.3783], ["In", 0.5001, 0.7485, 0.3783], ["In", 0.7606, 0.5118, 0.3758], ["Sb", 0.125, 0.125, 0.3282], ["Sb", 0.375, 0.375, 0.3282], ["Sb", 0.125, 0.625, 0.3282], ["Sb", 0.375, 0.875, 0.3282], ["Sb", 0.625, 0.125, 0.3282], ["Sb", 0.875, 0.375, 0.3282], ["Sb", 0.625, 0.625, 0.3282], ["Sb", 0.875, 0.875, 0.3282], ["In", 0.0, 0.0, 0.2813], ["In", 0.25, 0.25, 0.2813], ["In", 0.0, 0.5, 0.2813], ["In", 0.25, 0.75, 0.2813], ["In", 0.5, 0.0, 0.2813], ["In", 0.75, 0.25, 0.2813], ["In", 0.5, 0.5, 0.2813], ["In", 0.75, 0.75, 0.2813], ["Sb", 0.125, 0.375, 0.2344], ["Sb", 0.375, 0.125, 0.2344], ["Sb", 0.125, 0.875, 0.2344], ["Sb", 0.375, 0.625, 0.2344], ["Sb", 0.625, 0.375, 0.2344], ["Sb", 0.875, 0.125, 0.2344], ["Sb", 0.625, 0.875, 0.2344], ["Sb", 0.875, 0.625, 0.2344], ["In", 0.0, 0.25, 0.1875], ["In", 0.25, 0.0, 0.1875], ["In", 0.0, 0.75, 0.1875], ["In", 0.25, 0.5, 0.1875], ["In", 0.5, 0.25, 0.1875], ["In", 0.75, 0.0, 0.1875], ["In", 0.5, 0.75, 0.1875], ["In", 0.75, 0.5, 0.1875], ["Sb", 0.125, 0.125, 0.1407], ["Sb", 0.375, 0.375, 0.1407], ["Sb", 0.125, 0.625, 0.1407], ["Sb", 0.375, 0.875, 0.1407], ["Sb", 0.625, 0.125, 0.1407], ["Sb", 0.875, 0.375, 0.1407], ["Sb", 0.625, 0.625, 0.1407], ["Sb", 0.875, 0.875, 0.1407], ["In", 0.9996, 0.0032, 0.0953], ["In", 0.2503, 0.2521, 0.0923], ["In", 0.9938, 0.5046, 0.0945], ["In", 0.2379, 0.7619, 0.0964], ["In", 0.5048, 0.9972, 0.0904], ["In", 0.7433, 0.2529, 0.0946], ["In", 0.4962, 0.5037, 0.0949], ["In", 0.7421, 0.7545, 0.093], ["Sb", 0.1183, 0.3824, 0.047], ["Sb", 0.3796, 0.1332, 0.042], ["Sb", 0.1015, 0.8653, 0.0485], ["Sb", 0.3642, 0.6347, 0.0533], ["Sb", 0.6164, 0.3765, 0.0482], ["Sb", 0.8643, 0.1174, 0.0489], ["Sb", 0.6184, 0.8639, 0.0399], ["Sb", 0.8572, 0.6177, 0.0486], ["In", 0.9532, 0.2827, 0.0114], ["In", 0.2569, 0.972, 0.0132], ["In", 0.978, 0.7248, 0.9971], ["In", 0.2074, 0.5522, 0.0093], ["In", 0.509, 0.2612, 0.9935], ["In", 0.7952, 0.9538, 0.0011], ["In", 0.4525, 0.756, 0.9956], ["In", 0.7444, 0.4854, 0.998], ["O", 0.4686, 0.1125, 0.8463], ["Mg", 0.9345, 0.0081, 0.5693], ["O", 0.5618, 0.5143, 0.6001], ["O", 0.5453, 0.2639, 0.6527], ["O", 0.6377, 0.2851, 0.8748], ["O", 0.7786, 0.5289, 0.5606], ["Mg", 0.65, 0.9674, 0.7384], ["Mg", 0.8616, 0.6766, 0.7488], ["O", 0.8362, 0.1572, 0.6959], ["O", 0.1576, 0.9811, 0.6608], ["Al", 0.6042, 0.1899, 0.6166], ["Al", 0.5782, 0.8352, 0.8146], ["Mg", 0.5806, 0.6152, 0.6448], ["Al", 0.2399, 0.0186, 0.8582], ["Al", 0.8157, 0.4262, 0.5312], ["O", 0.0625, 0.3565, 0.7855], ["O", 0.2528, 0.6731, 0.5248], ["O", 0.716, 0.6799, 0.9162], ["O", 0.0574, 0.6316, 0.6637], ["O", 0.9994, 0.9679, 0.5169], ["O", 0.033, 0.4555, 0.9257], ["O", 0.0786, 0.7311, 0.497], ["Mg", 0.5303, 0.0048, 0.6478], ["Mg", 0.5473, 0.8006, 0.5967], ["O", 0.9122, 0.2755, 0.8386], ["O", 0.3892, 0.9753, 0.6631], ["O", 0.9264, 0.5755, 0.8703], ["O", 0.4058, 0.1734, 0.7014], ["O", 0.8347, 0.1162, 0.565], ["O", 0.3899, 0.1565, 0.927], ["Mg", 0.7422, 0.0484, 0.6731], ["Al", 0.5583, 0.5884, 0.8532], ["Al", 0.7355, 0.0261, 0.808], ["O", 0.3913, 0.5033, 0.6772], ["O", 0.6756, 0.8146, 0.8474], ["Al", 0.9228, 0.3823, 0.9376], ["O", 0.6651, 0.7319, 0.5744], ["O", 0.8893, 0.2751, 0.6358], ["O", 0.4626, 0.5628, 0.819], ["Al", 0.63, 0.9534, 0.9309], ["Al", 0.6454, 0.7798, 0.8947], ["O", 0.0616, 0.9184, 0.7921], ["O", 0.9296, 0.6501, 0.9454], ["O", 0.8404, 0.9755, 0.8364], ["O", 0.7819, 0.9058, 0.6878], ["Mg", 0.6044, 0.3948, 0.6318], ["Mg", 0.431, 0.8046, 0.8871], ["O", 0.0198, 0.4085, 0.6762], ["O", 0.3518, 0.873, 0.9814], ["Al", 0.3566, 0.8895, 0.5333], ["O", 0.1221, 0.1375, 0.5675], ["Mg", 0.8524, 0.9575, 0.8944], ["O", 0.4895, 0.3883, 0.5122], ["Mg", 0.8238, 0.815, 0.8369], ["Mg", 0.2261, 0.6223, 0.8629], ["Mg", 0.6216, 0.4061, 0.8415], ["O", 0.2426, 0.1542, 0.8582], ["Al", 0.5794, 0.1969, 0.8415], ["O", 0.6873, 0.5506, 0.8472], ["Mg", 0.9519, 0.4416, 0.7539], ["O", 0.0528, 0.1692, 0.8937], ["O", 0.808, 0.9147, 0.5795], ["Al", 0.933, 0.166, 0.6597], ["O", 0.0977, 0.7199, 0.5779], ["Mg", 0.8198, 0.2547, 0.5828], ["O", 0.3349, 0.7121, 0.7766], ["O", 0.9574, 0.2557, 0.9517], ["Mg", 0.2735, 0.7134, 0.7266], ["O", 0.8892, 0.2482, 0.7595], ["Mg", 0.132, 0.1997, 0.6156], ["O", 0.6959, 0.139, 0.8299], ["O", 0.0682, 0.1827, 0.6746], ["Al", 0.4997, 0.0873, 0.5572], ["O", 0.8356, 0.7669, 0.5216], ["O", 0.2793, 0.9829, 0.8121], ["Mg", 0.4421, 0.8897, 0.7081], ["Mg", 0.1857, 0.4402, 0.9137], ["Mg", 0.9067, 0.0945, 0.7476], ["Mg", 0.3899, 0.4505, 0.8479], ["Mg", 0.3469, 0.7104, 0.6364], ["Al", 0.1562, 0.2414, 0.88], ["O", 0.3567, 0.8547, 0.4846], ["Mg", 0.25, 0.1486, 0.9454], ["Al", 0.1651, 0.8359, 0.5817], ["O", 0.2992, 0.3739, 0.8007], ["Mg", 0.9687, 0.822, 0.509], ["Al", 0.141, 0.2433, 0.5362], ["Al", 0.5864, 0.3367, 0.767], ["Al", 0.9138, 0.8897, 0.6995], ["Mg", 0.6185, 0.6932, 0.7316], ["O", 0.3157, 0.526, 0.8876], ["O", 0.3424, 0.6045, 0.595], ["Mg", 0.1747, 0.6707, 0.7943], ["O", 0.8699, 0.6921, 0.5994], ["O", 0.2722, 0.276, 0.5202], ["O", 0.4884, 0.7221, 0.6376], ["O", 0.5351, 0.6939, 0.882], ["Al", 0.9797, 0.2497, 0.797], ["O", 0.6335, 0.2486, 0.9562], ["Al", 0.0314, 0.4133, 0.561], ["O", 0.666, 0.4218, 0.7887], ["O", 0.8264, 0.3884, 0.7076], ["O", 0.4721, 0.3777, 0.7406], ["O", 0.4275, 0.0022, 0.5295], ["Al", 0.3436, 0.3249, 0.7545], ["O", 0.495, 0.599, 0.7358], ["O", 0.9778, 0.5829, 0.737], ["O", 0.9269, 0.8077, 0.739], ["Mg", 0.5532, 0.193, 0.7028], ["Mg", 0.1538, 0.3126, 0.6818], ["O", 0.6241, 0.0489, 0.5533], ["O", 0.5351, 0.482, 0.8842], ["O", 0.4507, 0.3516, 0.9493], ["Mg", 0.3591, 0.2297, 0.8268], ["Al", 0.4548, 0.6474, 0.78], ["O", 0.0291, 0.7134, 0.8103], ["Al", 0.0309, 0.8051, 0.7712], ["O", 0.6935, 0.034, 0.9641], ["Al", 0.3726, 0.2899, 0.9162], ["O", 0.1173, 0.6377, 0.9006], ["Al", 0.7357, 0.0332, 0.5791], ["Mg", 0.4438, 0.0025, 0.8049], ["Mg", 0.9943, 0.0085, 0.8297], ["O", 0.9907, 0.0062, 0.7114], ["O", 0.4168, 0.7958, 0.561], ["O", 0.1386, 0.1339, 0.4938], ["O", 0.0567, 0.3329, 0.5166], ["O", 0.7346, 0.8826, 0.9142], ["O", 0.6766, 0.487, 0.9447], ["O", 0.8687, 0.4377, 0.4848], ["Mg", 0.1356, 0.0186, 0.5366], ["O", 0.9986, 0.5083, 0.6025], ["Al", 0.0688, 0.5063, 0.6457], ["Mg", 0.3923, 0.196, 0.6475], ["O", 0.2083, 0.5822, 0.7157], ["Al", 0.3527, 0.5903, 0.9307], ["O", 0.1423, 0.3632, 0.86], ["O", 0.1152, 0.9716, 0.8671], ["Mg", 0.5908, 0.3703, 0.9221], ["O", 0.8411, 0.4006, 0.8984], ["O", 0.603, 0.4857, 0.6787], ["O", 0.7382, 0.6028, 0.7419], ["Al", 0.791, 0.2668, 0.7259], ["O", 0.2484, 0.8233, 0.6202], ["O", 0.1743, 0.5416, 0.8187], ["O", 0.8973, 0.4982, 0.8031], ["O", 0.2167, 0.7577, 0.8403], ["Al", 0.7901, 0.7797, 0.5705], ["O", 0.0664, 0.5275, 0.531], ["Mg", 0.1551, 0.0315, 0.781], ["Mg", 0.5992, 0.302, 0.5381], ["O", 0.3431, 0.1955, 0.7718], ["Al", 0.6844, 0.1447, 0.9333], ["O", 0.3774, 0.3926, 0.5784], ["Al", 0.1687, 0.4095, 0.8125], ["O", 0.1278, 0.7401, 0.7438], ["Mg", 0.7456, 0.5468, 0.7944], ["O", 0.4137, 0.9894, 0.7499], ["O", 0.7791, 0.0286, 0.761], ["O", 0.831, 0.6929, 0.805], ["Mg", 0.585, 0.5958, 0.929], ["O", 0.1973, 0.0198, 0.9571], ["O", 0.5797, 0.0656, 0.9085], ["Al", 0.6696, 0.8256, 0.6723], ["Mg", 0.0001, 0.7243, 0.624], ["Mg", 0.9285, 0.419, 0.8516], ["O", 0.3444, 0.9723, 0.8913], ["O", 0.0627, 0.923, 0.5894], ["Mg", 0.7424, 0.536, 0.692], ["Al", 0.4927, 0.4871, 0.7083], ["Al", 0.8905, 0.3902, 0.6624], ["Al", 0.1735, 0.7143, 0.9364], ["Al", 0.2773, 0.9056, 0.6585], ["O", 0.5888, 0.8417, 0.7145], ["O", 0.4774, 0.2131, 0.543], ["O", 0.8777, 0.8387, 0.9769], ["Al", 0.3449, 0.0994, 0.7354], ["Mg", 0.7725, 0.543, 0.8963], ["O", 0.2281, 0.9045, 0.5454], ["O", 0.4625, 0.6277, 0.957], ["Mg", 0.6394, 0.5953, 0.5552], ["O", 0.2079, 0.072, 0.7307], ["O", 0.8031, 0.1548, 0.9081], ["Al", 0.1103, 0.0638, 0.6972], ["O", 0.9826, 0.8458, 0.6589], ["O", 0.647, 0.5937, 0.4984], ["O", 0.6856, 0.691, 0.675], ["Mg", 0.7836, 0.2401, 0.8624], ["O", 0.9017, 0.371, 0.5633], ["O", 0.6581, 0.2596, 0.735], ["O", 0.4533, 0.8622, 0.8332], ["Mg", 0.3151, 0.8333, 0.811], ["O", 0.132, 0.679, 0.9828], ["O", 0.4892, 0.1115, 0.6088], ["Al", 0.4458, 0.0705, 0.8947], ["O", 0.614, 0.9576, 0.7957], ["Al", 0.394, 0.3169, 0.5359], ["O", 0.1953, 0.4597, 0.6498], ["O", 0.6059, 0.0555, 0.6953], ["Al", 0.0378, 0.9516, 0.6368], ["O", 0.3971, 0.3152, 0.8696], ["Al", 0.1191, 0.6517, 0.5348], ["O", 0.8219, 0.496, 0.6431], ["O", 0.2543, 0.2519, 0.6402], ["O", 0.1382, 0.8373, 0.9244], ["O", 0.4615, 0.5867, 0.5377], ["O", 0.9246, 0.8234, 0.8805], ["Al", 0.0006, 0.5823, 0.9124], ["O", 0.3187, 0.8049, 0.6898], ["O", 0.9436, 0.0235, 0.9306], ["O", 0.0257, 0.1215, 0.7926], ["O", 0.1277, 0.3342, 0.5835], ["O", 0.2574, 0.5217, 0.9555], ["O", 0.6991, 0.0968, 0.6239], ["Al", 0.0817, 0.6341, 0.7135], ["Al", 0.9399, 0.1531, 0.9204], ["O", 0.9557, 0.0566, 0.632], ["Al", 0.4373, 0.5136, 0.581], ["O", 0.3064, 0.7208, 0.9201], ["Mg", 0.2752, 0.8986, 0.9348], ["Mg", 0.8442, 0.7651, 0.9277], ["Al", 0.3649, 0.6738, 0.5517], ["O", 0.6605, 0.292, 0.5914], ["O", 0.5619, 0.729, 0.7856], ["O", 0.5284, 0.2813, 0.8076], ["O", 0.2323, 0.2859, 0.9229], ["O", 0.7303, 0.3279, 0.5185], ["O", 0.5431, 0.8563, 0.9211], ["O", 0.2561, 0.3671, 0.7188], ["Mg", 0.0786, 0.9741, 0.9238], ["O", 0.8776, 0.4082, 0.9847], ["Al", 0.8631, 0.5554, 0.5994], ["Al", 0.9338, 0.6206, 0.8221], ["Mg", 0.2545, 0.3779, 0.6086], ["Mg", 0.0832, 0.8108, 0.8651], ["O", 0.6163, 0.8924, 0.6337], ["Al", 0.2691, 0.4821, 0.6918]]}, "structure_after_r2scan": {"lattice_angstrom": [[13.113, 0.0, 0.0], [0.0, 13.113, 0.0], [0.0, 0.0, 34.96]], "sites_fractional": [["In", 0.0207, 0.0465, 0.4646], ["In", 0.2484, 0.2176, 0.4606], ["In", 0.0314, 0.4485, 0.4756], ["In", 0.2329, 0.7574, 0.4683], ["In", 0.4762, 0.9583, 0.4667], ["In", 0.7765, 0.3166, 0.4582], ["In", 0.5126, 0.5217, 0.4796], ["In", 0.7577, 0.6922, 0.4756], ["Sb", 0.1433, 0.365, 0.4168], ["Sb", 0.397, 0.1161, 0.4198], ["Sb", 0.1221, 0.8923, 0.4195], ["Sb", 0.3718, 0.6262, 0.4276], ["Sb", 0.618, 0.4052, 0.4179], ["Sb", 0.8665, 0.1418, 0.4238], ["Sb", 0.6391, 0.8542, 0.4303], ["Sb", 0.9049, 0.6108, 0.4247], ["In", 0.9993, 0.2498, 0.374], ["In", 0.2557, 0.0044, 0.3738], ["In", 0.999, 0.7537, 0.3763], ["In", 0.2605, 0.5083, 0.3747], ["In", 0.5118, 0.2601, 0.3745], ["In", 0.7445, 0.9944, 0.3784], ["In", 0.5008, 0.7485, 0.3786], ["In", 0.7637, 0.5148, 0.3748], ["Sb", 0.125, 0.125, 0.3282], ["Sb", 0.375, 0.375, 0.3282], ["Sb", 0.125, 0.625, 0.3282], ["Sb", 0.375, 0.875, 0.3282], ["Sb", 0.625, 0.125, 0.3282], ["Sb", 0.875, 0.375, 0.3282], ["Sb", 0.625, 0.625, 0.3282], ["Sb", 0.875, 0.875, 0.3282], ["In", 0.0, 0.0, 0.2813], ["In", 0.25, 0.25, 0.2813], ["In", 0.0, 0.5, 0.2813], ["In", 0.25, 0.75, 0.2813], ["In", 0.5, 0.0, 0.2813], ["In", 0.75, 0.25, 0.2813], ["In", 0.5, 0.5, 0.2813], ["In", 0.75, 0.75, 0.2813], ["Sb", 0.125, 0.375, 0.2344], ["Sb", 0.375, 0.125, 0.2344], ["Sb", 0.125, 0.875, 0.2344], ["Sb", 0.375, 0.625, 0.2344], ["Sb", 0.625, 0.375, 0.2344], ["Sb", 0.875, 0.125, 0.2344], ["Sb", 0.625, 0.875, 0.2344], ["Sb", 0.875, 0.625, 0.2344], ["In", 0.0, 0.25, 0.1875], ["In", 0.25, 0.0, 0.1875], ["In", 0.0, 0.75, 0.1875], ["In", 0.25, 0.5, 0.1875], ["In", 0.5, 0.25, 0.1875], ["In", 0.75, 0.0, 0.1875], ["In", 0.5, 0.75, 0.1875], ["In", 0.75, 0.5, 0.1875], ["Sb", 0.125, 0.125, 0.1407], ["Sb", 0.375, 0.375, 0.1407], ["Sb", 0.125, 0.625, 0.1407], ["Sb", 0.375, 0.875, 0.1407], ["Sb", 0.625, 0.125, 0.1407], ["Sb", 0.875, 0.375, 0.1407], ["Sb", 0.625, 0.625, 0.1407], ["Sb", 0.875, 0.875, 0.1407], ["In", 0.0011, 0.0014, 0.0946], ["In", 0.2524, 0.2501, 0.0919], ["In", 0.9961, 0.5012, 0.0942], ["In", 0.2419, 0.7579, 0.0957], ["In", 0.5052, 0.9965, 0.0893], ["In", 0.7447, 0.2506, 0.0937], ["In", 0.4966, 0.5029, 0.0941], ["In", 0.7439, 0.7517, 0.0921], ["Sb", 0.1209, 0.3797, 0.0456], ["Sb", 0.3787, 0.1313, 0.0393], ["Sb", 0.1023, 0.8603, 0.0476], ["Sb", 0.3682, 0.6339, 0.0506], ["Sb", 0.618, 0.3753, 0.0466], ["Sb", 0.8667, 0.1151, 0.0469], ["Sb", 0.6215, 0.8623, 0.0383], ["Sb", 0.8598, 0.6137, 0.0473], ["In", 0.9569, 0.2797, 0.0091], ["In", 0.257, 0.9659, 0.0118], ["In", 0.9808, 0.7207, 0.9953], ["In", 0.2099, 0.5487, 0.0075], ["In", 0.514, 0.2582, 0.9914], ["In", 0.7995, 0.9516, 0.9983], ["In", 0.4581, 0.7547, 0.9919], ["In", 0.7483, 0.4812, 0.9958], ["O", 0.473, 0.1056, 0.8435], ["Mg", 0.9411, 0.0054, 0.5676], ["O", 0.5681, 0.5073, 0.5978], ["O", 0.5526, 0.2573, 0.6502], ["O", 0.6429, 0.2766, 0.872], ["O", 0.7841, 0.5254, 0.558], ["Mg", 0.6558, 0.9614, 0.7356], ["Mg", 0.8681, 0.6681, 0.7463], ["O", 0.8421, 0.1508, 0.6934], ["O", 0.164, 0.9754, 0.6584], ["Al", 0.6113, 0.1839, 0.614], ["Al", 0.5828, 0.8268, 0.8124], ["Mg", 0.5858, 0.608, 0.643], ["Al", 0.2445, 0.0104, 0.8553], ["Al", 0.8201, 0.4223, 0.5288], ["O", 0.0672, 0.3492, 0.785], ["O", 0.2581, 0.6686, 0.5227], ["O", 0.7186, 0.6725, 0.9145], ["O", 0.0619, 0.6255, 0.6613], ["O", 0.0053, 0.9631, 0.5154], ["O", 0.039, 0.4539, 0.9238], ["O", 0.0835, 0.7259, 0.4943], ["Mg", 0.5357, 0.9978, 0.6452], ["Mg", 0.5529, 0.7937, 0.5944], ["O", 0.9158, 0.2684, 0.837], ["O", 0.3957, 0.9664, 0.6597], ["O", 0.9305, 0.5716, 0.8683], ["O", 0.412, 0.1649, 0.6982], ["O", 0.8417, 0.1122, 0.561], ["O", 0.398, 0.1498, 0.9251], ["Mg", 0.7489, 0.0415, 0.6696], ["Al", 0.5627, 0.5808, 0.8511], ["Al", 0.7405, 0.0165, 0.8055], ["O", 0.3984, 0.4928, 0.6735], ["O", 0.6787, 0.8055, 0.8456], ["Al", 0.928, 0.3803, 0.9357], ["O", 0.67, 0.7281, 0.5706], ["O", 0.8959, 0.2684, 0.6332], ["O", 0.4682, 0.5546, 0.8165], ["Al", 0.6333, 0.9461, 0.9286], ["Al", 0.6479, 0.7716, 0.893], ["O", 0.0661, 0.9122, 0.7873], ["O", 0.9318, 0.6436, 0.9443], ["O", 0.8446, 0.9664, 0.8342], ["O", 0.7882, 0.8989, 0.6847], ["Mg", 0.61, 0.3882, 0.6297], ["Mg", 0.4338, 0.7976, 0.8852], ["O", 0.025, 0.4018, 0.6727], ["O", 0.3548, 0.8706, 0.9798], ["Al", 0.3626, 0.8839, 0.5311], ["O", 0.131, 0.1331, 0.5653], ["Mg", 0.8579, 0.9492, 0.8928], ["O", 0.4923, 0.3833, 0.5088], ["Mg", 0.8271, 0.8061, 0.8355], ["Mg", 0.2269, 0.6167, 0.8624], ["Mg", 0.6244, 0.3976, 0.8382], ["O", 0.2471, 0.1457, 0.8551], ["Al", 0.5843, 0.1886, 0.8385], ["O", 0.6913, 0.5432, 0.8451], ["Mg", 0.959, 0.4345, 0.7533], ["O", 0.062, 0.1542, 0.8956], ["O", 0.8138, 0.9106, 0.5763], ["Al", 0.9395, 0.16, 0.6575], ["O", 0.1006, 0.717, 0.5749], ["Mg", 0.826, 0.2485, 0.5809], ["O", 0.3404, 0.7035, 0.7747], ["O", 0.9598, 0.2527, 0.9495], ["Mg", 0.2791, 0.7068, 0.7248], ["O", 0.8954, 0.243, 0.7571], ["Mg", 0.1379, 0.1923, 0.6139], ["O", 0.7, 0.1291, 0.8272], ["O", 0.0742, 0.1762, 0.6726], ["Al", 0.5068, 0.0831, 0.5544], ["O", 0.8415, 0.7619, 0.5196], ["O", 0.2846, 0.9744, 0.8094], ["Mg", 0.4478, 0.8847, 0.7057], ["Mg", 0.1909, 0.4281, 0.913], ["Mg", 0.9126, 0.0872, 0.7454], ["Mg", 0.394, 0.4451, 0.8469], ["Mg", 0.3514, 0.7028, 0.6346], ["Al", 0.1636, 0.2287, 0.8802], ["O", 0.3628, 0.8521, 0.482], ["Mg", 0.2667, 0.1496, 0.9515], ["Al", 0.171, 0.8309, 0.5793], ["O", 0.3027, 0.3686, 0.7988], ["Mg", 0.9753, 0.8169, 0.509], ["Al", 0.1466, 0.241, 0.5352], ["Al", 0.5921, 0.3302, 0.7642], ["Al", 0.9199, 0.883, 0.6966], ["Mg", 0.624, 0.6867, 0.7289], ["O", 0.3176, 0.5201, 0.8864], ["O", 0.3456, 0.5973, 0.5927], ["Mg", 0.1779, 0.662, 0.7933], ["O", 0.8746, 0.6875, 0.5969], ["O", 0.2765, 0.2722, 0.5177], ["O", 0.4928, 0.7122, 0.6337], ["O", 0.5379, 0.6862, 0.88], ["Al", 0.9843, 0.2421, 0.7954], ["O", 0.6369, 0.2413, 0.9538], ["Al", 0.0358, 0.4087, 0.5588], ["O", 0.6715, 0.4161, 0.7856], ["O", 0.83, 0.3804, 0.7042], ["O", 0.4769, 0.3713, 0.7383], ["O", 0.4333, 0.9971, 0.5275], ["Al", 0.3476, 0.321, 0.7527], ["O", 0.4986, 0.592, 0.7327], ["O", 0.9846, 0.5737, 0.7344], ["O", 0.9335, 0.7985, 0.7353], ["Mg", 0.559, 0.1853, 0.7003], ["Mg", 0.1591, 0.3074, 0.6796], ["O", 0.6314, 0.0464, 0.549], ["O", 0.5388, 0.4739, 0.8817], ["O", 0.456, 0.3455, 0.9466], ["Mg", 0.3615, 0.2227, 0.8243], ["Al", 0.4603, 0.6393, 0.7774], ["O", 0.0327, 0.7059, 0.8071], ["Al", 0.0362, 0.797, 0.7681], ["O", 0.6964, 0.0275, 0.9613], ["Al", 0.3795, 0.2823, 0.9136], ["O", 0.116, 0.6464, 0.8985], ["Al", 0.7425, 0.0295, 0.575], ["Mg", 0.4486, 0.994, 0.8024], ["Mg", 0.998, 0.9963, 0.8259], ["O", 0.9958, 0.0001, 0.7081], ["O", 0.4227, 0.7897, 0.5582], ["O", 0.1429, 0.1279, 0.4911], ["O", 0.0614, 0.3275, 0.5144], ["O", 0.7375, 0.8751, 0.912], ["O", 0.6803, 0.48, 0.9425], ["O", 0.8737, 0.4333, 0.482], ["Mg", 0.1419, 0.0137, 0.5349], ["O", 0.0037, 0.5036, 0.5996], ["Al", 0.0741, 0.5005, 0.643], ["Mg", 0.3986, 0.1918, 0.6449], ["O", 0.2154, 0.5763, 0.7119], ["Al", 0.3537, 0.5841, 0.9298], ["O", 0.1501, 0.3504, 0.8596], ["O", 0.1189, 0.9642, 0.8635], ["Mg", 0.5968, 0.363, 0.9194], ["O", 0.8463, 0.3986, 0.8969], ["O", 0.6088, 0.4783, 0.6764], ["O", 0.7439, 0.5963, 0.7392], ["Al", 0.7968, 0.2597, 0.7235], ["O", 0.254, 0.8166, 0.6177], ["O", 0.1748, 0.5332, 0.8189], ["O", 0.9014, 0.4922, 0.8013], ["O", 0.2209, 0.7506, 0.8387], ["Al", 0.7949, 0.7754, 0.5683], ["O", 0.0715, 0.5227, 0.5285], ["Mg", 0.1607, 0.0252, 0.7788], ["Mg", 0.603, 0.2996, 0.5361], ["O", 0.348, 0.1913, 0.769], ["Al", 0.6873, 0.1378, 0.9306], ["O", 0.384, 0.3863, 0.5761], ["Al", 0.1729, 0.4009, 0.8125], ["O", 0.1337, 0.7312, 0.7417], ["Mg", 0.7489, 0.542, 0.7921], ["O", 0.4203, 0.9849, 0.7473], ["O", 0.7852, 0.021, 0.7586], ["O", 0.8349, 0.6861, 0.8024], ["Mg", 0.5868, 0.5875, 0.9273], ["O", 0.2047, 0.0217, 0.9561], ["O", 0.5839, 0.0577, 0.9056], ["Al", 0.6755, 0.8194, 0.6697], ["Mg", 0.0047, 0.7189, 0.6217], ["Mg", 0.9291, 0.413, 0.8495], ["O", 0.3495, 0.966, 0.8885], ["O", 0.071, 0.92, 0.5868], ["Mg", 0.7485, 0.5266, 0.6901], ["Al", 0.4979, 0.4793, 0.7057], ["Al", 0.8956, 0.3837, 0.6596], ["Al", 0.1764, 0.717, 0.9354], ["Al", 0.2829, 0.8984, 0.656], ["O", 0.5946, 0.8357, 0.7118], ["O", 0.4826, 0.2083, 0.54], ["O", 0.8767, 0.8312, 0.9757], ["Al", 0.3507, 0.0947, 0.733], ["Mg", 0.7758, 0.5372, 0.8943], ["O", 0.2336, 0.8976, 0.5424], ["O", 0.4649, 0.6218, 0.9552], ["Mg", 0.644, 0.5906, 0.5527], ["O", 0.2137, 0.0661, 0.7286], ["O", 0.807, 0.1478, 0.906], ["Al", 0.1164, 0.0572, 0.6952], ["O", 0.9878, 0.8414, 0.6555], ["O", 0.6508, 0.5905, 0.4957], ["O", 0.6902, 0.6849, 0.6724], ["Mg", 0.7871, 0.2275, 0.8591], ["O", 0.9061, 0.3655, 0.5603], ["O", 0.6637, 0.2525, 0.7324], ["O", 0.4581, 0.8541, 0.8308], ["Mg", 0.3195, 0.8246, 0.8091], ["O", 0.1356, 0.6762, 0.9811], ["O", 0.4969, 0.1059, 0.6059], ["Al", 0.4501, 0.0646, 0.8918], ["O", 0.62, 0.9479, 0.7931], ["Al", 0.3989, 0.3118, 0.5334], ["O", 0.2005, 0.4543, 0.647], ["O", 0.6129, 0.0488, 0.6919], ["Al", 0.0445, 0.9471, 0.6343], ["O", 0.4018, 0.3079, 0.8669], ["Al", 0.1245, 0.6468, 0.5324], ["O", 0.8271, 0.4897, 0.6403], ["O", 0.2601, 0.2467, 0.6376], ["O", 0.1434, 0.8413, 0.924], ["O", 0.4675, 0.5811, 0.5362], ["O", 0.9278, 0.8153, 0.879], ["Al", 0.0044, 0.5804, 0.9105], ["O", 0.3241, 0.7981, 0.6875], ["O", 0.9449, 0.0168, 0.9305], ["O", 0.0291, 0.114, 0.7905], ["O", 0.1332, 0.3296, 0.5808], ["O", 0.2603, 0.5129, 0.9544], ["O", 0.7074, 0.0921, 0.6202], ["Al", 0.088, 0.6263, 0.711], ["Al", 0.9428, 0.1466, 0.9196], ["O", 0.9637, 0.0532, 0.6285], ["Al", 0.4427, 0.5079, 0.5796], ["O", 0.3086, 0.7146, 0.9194], ["Mg", 0.2802, 0.9012, 0.9334], ["Mg", 0.8459, 0.7582, 0.9263], ["Al", 0.3699, 0.6678, 0.5499], ["O", 0.6667, 0.2866, 0.5888], ["O", 0.5669, 0.7212, 0.7829], ["O", 0.5361, 0.2745, 0.8049], ["O", 0.2401, 0.2767, 0.9225], ["O", 0.7316, 0.3282, 0.5151], ["O", 0.5463, 0.8473, 0.9204], ["O", 0.2617, 0.3621, 0.7163], ["Mg", 0.0859, 0.9839, 0.9207], ["O", 0.8827, 0.4058, 0.9829], ["Al", 0.8679, 0.5509, 0.597], ["Al", 0.9377, 0.6148, 0.8202], ["Mg", 0.2603, 0.3724, 0.6063], ["Mg", 0.0874, 0.8028, 0.8663], ["O", 0.6219, 0.8854, 0.6311], ["Al", 0.2759, 0.4756, 0.6886]]}, "definitions": "The barrier for holes is the channel's valence edge less the insulator's, and that for electrons is the insulator's conduction edge less the channel's. By our own rule, the glass's valence edge passes over one filled level for every 20 anions, which in oxides usually puts it 0.2 to 0.7 eV under the highest, and with nitrogen can put it further. Its conduction edge passes over up to as many empty levels that are spread over fewer than ten atoms.", "notes_on_the_results": {"caveats": ["The channel has next to no gap in this calculation, and any that the real one has would lower the barrier for electrons."]}, "run_times": ["r²SCAN and HSE06 on the channel's crystal in our DFT code (8 atoms): 59 s on 16 vCPUs (AMD EPYC).", "melt, quench and vibrations of the glass with PET-MAD, 6 runs (126 atoms): 1,269 to 2,663 s each on 4 vCPUs (AMD EPYC, Intel Xeon).", "r²SCAN relaxation of the glass in our DFT code, 6 runs (126 atoms): 90 to 244 s each on 16 vCPUs (AMD EPYC, Intel Xeon).", "levels of the glass in our DFT code, once with HSE06 and twice with dielectric-dependent PBE0, 6 runs (126 atoms): 185 to 324 s each on 16 vCPUs (AMD EPYC).", "melt and quench of the insulator on the channel with PET-MAD, 10 runs (325 atoms): 1,461 to 1,950 s each on 16 vCPUs (AMD EPYC, Intel Xeon).", "r²SCAN relaxation of the stack in our DFT code, 10 runs (325 atoms): 533 to 890 s each on 16 vCPUs (AMD EPYC, Intel Xeon)."]}